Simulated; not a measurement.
{"formula": "La5Ag5Zn2", "space_group": "C2/m", "property": "relaxed structure and formation energy", "method": {"name": "r²SCAN", "program": "dft", "known_error": "On alloys and other crystals with few anions or none in our tests, it missed measured formation enthalpies by 0.05 eV per atom and volumes by 1.5% on average. Its competing phases and elements may have used any of our builds. Put on one zero, their energies agreed within 0.13 meV per atom in nine of ten, but about one magnetic run in fifty ended in another state."}, "notes": ["A learned potential took the relaxation's first steps, and DFT finished it. No distortion of lower symmetry was looked for, except any that an order of spins or orbitals brings, so the crystal may be unstable against one.", "The hull is built from a list of measured and predicted phases of these elements, in the same method. Most of those were relaxed by a learned potential and then loosely by DFT, which in a few left the potential's cell as it was.", "In our tests the cohesive energies of 22 transition metals missed by 0.4 eV per atom on average, and a compound carries its elements' errors in proportion.", "The states at the Fermi level are averaged over about 0.1 eV.", "A label such as La1 counts that element's sites, in the structure's order.", "The formation energy is relative to double hcp La, fcc Ag and hcp Zn.", "Our list of phases has no other structure of this formula, so none was compared."], "values": {"formation_energy_eV_per_atom": -0.258, "energy_above_hull_meV_per_atom": 52, "cohesive_energy_eV_per_atom": 3.34, "band_gap_eV": 0.0, "states_at_fermi_level_per_eV_per_atom": 0.85, "unenhanced_sommerfeld_coefficient_mJ_per_K2_per_mol_of_atoms": 2.0, "density_g_per_cm3": 7.15, "volume_Å3_per_atom": 26.41, "magnetic_order": "none", "dimensions_of_bonding": 3, "is_polar": false, "nearest_neighbours_Å": {"Ag–Zn": 2.65, "Ag–Ag": 3.03, "La–Ag": 3.15, "La–Zn": 3.2}, "neighbours": {"La1": "4 Zn at 3.20 Å, 6 Ag (2 at 3.34 and 4 at 3.44 Å) and 2 La at 3.87 Å", "La2": "7 Ag at 3.15 to 3.32 Å, 3 Zn (2 at 3.21 and 1 at 3.27 Å) and 3 La (1 at 3.70, 1 at 3.82 and 1 at 3.87 Å)", "La3": "7 Ag at 3.16 to 3.61 Å, 1 Zn at 3.21 Å and 2 La at 3.70 and 3.82 Å", "Ag1": "4 Ag (2 at 3.03 and 2 at 3.43 Å) and 8 La (4 at 3.32 and 4 at 3.61 Å) [cuboctahedron]", "Ag2": "2 Zn at 2.65 Å (115° apart), 1 Ag at 3.03 Å and 6 La at 3.15 to 3.34 Å", "Ag3": "1 Zn at 2.77 Å, 7 La at 3.16 to 3.44 Å and 1 Ag at 3.43 Å", "Zn": "3 Ag (2 at 2.65 and 1 at 2.77 Å) and 6 La (2 at 3.20, 3 at 3.21 and 1 at 3.27 Å)"}, "lowest_mixture_of_other_formulas": [{"formula": "LaAgZn", "space_group": "Imm2", "share_of_atoms": 0.5, "formation_energy_eV_per_atom": -0.352, "structure_is_by_analogy": true}, {"formula": "LaAg", "space_group": "Pnma", "share_of_atoms": 0.5, "formation_energy_eV_per_atom": -0.268, "structure_is_by_analogy": true}], "energy_above_that_mixture_meV_per_atom": 52}, "structure": {"cell": {"a": 16.455, "b": 4.459, "c": 11.671, "beta": 132.24}, "sites": [["La", "2a", 0, 0, 0], ["La", "4i", 0.0979, 0, 0.4085], ["La", "4i", 0.2005, 0, 0.8152], ["Ag", "2d", 0, 0.5, 0.5], ["Ag", "4i", 0.2595, 0, 0.3375], ["Ag", "4i", 0.4357, 0, 0.1527], ["Zn", "4i", 0.3538, 0, 0.7369]], "relaxed_in": "r²SCAN", "before_relaxation": {"source": "a calculated one from the Alexandria database", "space_group": "C2/m", "cell": {"a": 16.517, "b": 4.507, "c": 11.534, "beta": 131.88}, "sites": [["La", "2a", 0, 0, 0], ["La", "4i", 0.0997, 0, 0.4096], ["La", "4i", 0.1982, 0, 0.8154], ["Ag", "2d", 0, 0.5, 0.5], ["Ag", "4i", 0.2601, 0, 0.335], ["Ag", "4i", 0.4357, 0, 0.1518], ["Zn", "4i", 0.3542, 0, 0.7403]]}}, "notes_on_the_results": {"notes": ["No lower state came from starting with parallel or opposed spins."]}, "run_times": {"relaxation_and_ground_state": ["The learned potential PET-MAD, first guess at the structure, which DFT may not use (12 atoms): 16 s on 4 vCPUs (AMD EPYC).", "r²SCAN single point, 3 runs (12 atoms): from 23 s (120 k-points, light settings) to 1.8 min (30 k-points, spin-polarised) on 4 vCPUs (Intel Xeon), summing to 2.6 min.", "r²SCAN single point, 10 runs: from 5 s (12 atoms, 160 k-points, light settings) to 1.7 min (24 atoms, 60 k-points, spin-polarised, light settings) on 16 vCPUs, summing to 4.7 min.", "r²SCAN relaxation (12 atoms, 135 k-points, 6 steps): 13 s on 16 vCPUs (AMD EPYC).", "r²SCAN single point with band energies (12 atoms, 160 k-points, bands at 180 k-points): 48 s on 16 vCPUs (Intel Xeon).", "Together these used 1.7 vCPU-hours."]}}